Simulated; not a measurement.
{"formula": "C7H12Cl2O", "space_group": "P-1", "property": "electric field gradients and quadrupole couplings", "method": {"name": "r²SCAN+rVV10", "program": "dft", "known_error": "In our tests on 74 crystals, 83 quadrupole couplings of various elements lay typically 10% from the measured ones, and within 25% four times in five, though small ones can be far off."}, "notes": ["The gradients are for atoms at rest. Vzz is the tensor's principal value of largest size. A coupling is the size of eQVzz/h, for the isotope's tabulated quadrupole moment Q (Stone, IAEA, INDC(NDS)-0833, 2021). A site's number counts its element's sites in the structure's order.", "Our tests had no ²H. Where water or a CH₃, NH₃ or NH₄ group turns, a measured coupling is an average, and can be far smaller.", "The remaining notes are on the crystal's structure and ground state.", "In a crystal of molecules, the gap in r²SCAN+rVV10 was typically 35 to 45% narrower than by G₀W₀ in our tests."], "structure": {"cell": {"a": 6.151, "b": 7.404, "c": 10.18, "alpha": 102.04, "beta": 104.83, "gamma": 98.63}, "sites": [["C", "2i", 0.0411, 0.1335, 0.3225], ["C", "2i", 0.099, 0.9279, 0.8336], ["C", "2i", 0.0938, 0.7749, 0.5861], ["C", "2i", 0.3352, 0.0442, 0.8587], ["C", "2i", 0.2865, 0.5177, 0.1565], ["C", "2i", 0.3223, 0.9068, 0.6076], ["C", "2i", 0.4676, 0.9674, 0.7627], ["H", "2i", 0.0108, 1.0075, 0.8981], ["H", "2i", -0.0075, 0.7369, 0.4752], ["H", "2i", 0.0868, 0.0084, 0.3547], ["H", "2i", 0.1271, 0.8017, 0.8708], ["H", "2i", 0.1251, 0.643, 0.6123], ["H", "2i", 0.2028, 0.2304, 0.3363], ["H", "2i", 0.2409, 0.3676, 0.1045], ["H", "2i", 0.2904, 0.0336, 0.5733], ["H", "2i", 0.3506, 0.6024, 0.0936], ["H", "2i", 0.4202, 0.8391, 0.5435], ["H", "2i", 0.374, 0.9294, 0.2189], ["H", "2i", 0.5154, 0.8424, 0.7945], ["O", "2i", 0.4156, 0.1896, 0.9533], ["Cl", "2i", 0.0376, 0.591, 0.1882], ["Cl", "2i", 0.4887, 0.4447, 0.6839]], "relaxed_in": "r²SCAN+rVV10", "starting_structure": "a measured one from the Crystallography Open Database"}, "values": {"sites": {"C1": {"Vzz_1e21_V_per_m2": 0.87, "asymmetry": 0.46}, "C2": {"Vzz_1e21_V_per_m2": -0.63, "asymmetry": 0.24}, "C3": {"Vzz_1e21_V_per_m2": -0.51, "asymmetry": 0.62}, "C4": {"Vzz_1e21_V_per_m2": 5.78, "asymmetry": 0.21}, "C5": {"Vzz_1e21_V_per_m2": -5.19, "asymmetry": 0.74}, "C6": {"Vzz_1e21_V_per_m2": 0.92, "asymmetry": 0.58}, "C7": {"Vzz_1e21_V_per_m2": -0.6, "asymmetry": 0.38}, "H1": {"Vzz_1e21_V_per_m2": 2.78, "asymmetry": 0.02, "isotope": "2H", "quadrupole_coupling_size_MHz": 0.192, "highest_NQR_line_MHz": 0.145}, "H2": {"Vzz_1e21_V_per_m2": 2.75, "asymmetry": 0.02, "isotope": "2H", "quadrupole_coupling_size_MHz": 0.19, "highest_NQR_line_MHz": 0.144}, "H3": {"Vzz_1e21_V_per_m2": 2.7, "asymmetry": 0.02, "isotope": "2H", "quadrupole_coupling_size_MHz": 0.187, "highest_NQR_line_MHz": 0.141}, "H4": {"Vzz_1e21_V_per_m2": 2.64, "asymmetry": 0.01, "isotope": "2H", "quadrupole_coupling_size_MHz": 0.183, "highest_NQR_line_MHz": 0.138}, "H5": {"Vzz_1e21_V_per_m2": 2.72, "asymmetry": 0.01, "isotope": "2H", "quadrupole_coupling_size_MHz": 0.188, "highest_NQR_line_MHz": 0.141}, "H6": {"Vzz_1e21_V_per_m2": 2.74, "asymmetry": 0.02, "isotope": "2H", "quadrupole_coupling_size_MHz": 0.189, "highest_NQR_line_MHz": 0.143}, "H7": {"Vzz_1e21_V_per_m2": 2.69, "asymmetry": 0.06, "isotope": "2H", "quadrupole_coupling_size_MHz": 0.186, "highest_NQR_line_MHz": 0.142}, "H8": {"Vzz_1e21_V_per_m2": 2.72, "asymmetry": 0.02, "isotope": "2H", "quadrupole_coupling_size_MHz": 0.188, "highest_NQR_line_MHz": 0.142}, "H9": {"Vzz_1e21_V_per_m2": 2.53, "asymmetry": 0.04, "isotope": "2H", "quadrupole_coupling_size_MHz": 0.175, "highest_NQR_line_MHz": 0.133}, "H10": {"Vzz_1e21_V_per_m2": 2.75, "asymmetry": 0.02, "isotope": "2H", "quadrupole_coupling_size_MHz": 0.19, "highest_NQR_line_MHz": 0.143}, "H11": {"Vzz_1e21_V_per_m2": 2.76, "asymmetry": 0.02, "isotope": "2H", "quadrupole_coupling_size_MHz": 0.19, "highest_NQR_line_MHz": 0.144}, "H12": {"Vzz_1e21_V_per_m2": 2.68, "asymmetry": 0.02, "isotope": "2H", "quadrupole_coupling_size_MHz": 0.185, "highest_NQR_line_MHz": 0.14}, "O": {"Vzz_1e21_V_per_m2": -17.8, "asymmetry": 0.27, "isotope": "17O", "quadrupole_coupling_size_MHz": 11.0, "highest_NQR_line_MHz": 3.26}, "Cl1": {"Vzz_1e21_V_per_m2": 35.8, "asymmetry": 0.05, "Vzz_axis": "towards a neighbouring C", "isotope": "35Cl", "quadrupole_coupling_size_MHz": 70.8, "highest_NQR_line_MHz": 35.4}, "Cl2": {"Vzz_1e21_V_per_m2": 35.7, "asymmetry": 0.05, "Vzz_axis": "towards a neighbouring C", "isotope": "35Cl", "quadrupole_coupling_size_MHz": 70.5, "highest_NQR_line_MHz": 35.3}}}, "ground_state": {"method": "r²SCAN+rVV10", "program": "dft", "energy_above_hull_meV_per_atom": 129, "magnetic_order": "none"}, "notes_on_the_results": {"notes": ["By Löwdin's projections, Cl1's p orbital along the axis of Vzz holds 1.27 electrons, and the two across it 1.95 each on average; Cl2's p orbital along the axis of Vzz holds 1.27 electrons, and the two across it 1.95 each on average. These counts move charge from anions to cations, so they compare only between sites with like neighbours, and to about 0.03 electron. In our tests such counts followed large changes of a gradient, but not always those of about 10%.", "The remaining notes are on the crystal's structure and ground state.", "Its volume ends 8% smaller than in the measured structure from which it began. The calculation leaves out thermal and zero-point expansion."]}, "run_times": {"this_property": ["r²SCAN+rVV10 single point with electric field gradients (44 atoms, 112 k-points): 12 s on 16 vCPUs (AMD EPYC).", "r²SCAN+rVV10 single point (44 atoms, 112 k-points): 24 s on 16 vCPUs (AMD EPYC).", "Together these used 9.6 vCPU-minutes."]}}